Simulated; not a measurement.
{"formula": "TiCl3", "space_group": "C2/c", "property": "band gap and magnetic moments under pressure", "method": {"name": "r²SCAN+U+rVV10 (U = 1.4 eV on Ti), from cells of slightly less and more volume with the shape and atoms relaxed, at 0 K", "program": "dft", "known_error": "In our tests of r²SCAN on nine mostly stiff crystals without moments, the gap's dE/d ln V was on average 1.0 eV from the measured one and its dE/dP 7 meV per GPa, though a soft crystal's error per GPa can be many times that, and those tests say nothing of a magnet's slopes."}, "notes": ["Its molecules, chains or layers are only weakly bound to one another, so the modulus, and any slope per GPa, is rough.", "The remaining notes are on the crystal's structure and ground state.", "In our tests on five chlorides and bromides, the gap in r²SCAN with a U was up to 1.5 eV too narrow.", "r²SCAN+U+rVV10 can choose the wrong magnetic order, or give one to a crystal that really has none.", "A U can give moments to a compound with one d electron that really has none, as it does the metal SrVO₃, and VO₂, whose ions really pair.", "With a U, an order of the d orbitals can distort a crystal far more than it really does."], "caution": "Some of these results are doubtful; see the notes after them.", "values": {"gap_slope_with_pressure_meV_per_GPa": -85.9, "gap_slope_with_log_volume_eV": 1.46, "least_direct_gap_slope_with_log_volume_eV": 0.79, "log_moment_slope_with_log_volume": 0.08, "hydrostatic_bulk_modulus_GPa": 17.0}, "structure": {"cell": {"a": 6.107, "b": 10.847, "c": 11.642, "beta": 90.56}, "sites": [["Ti", "4e", 0, 0.0062, 0.25], ["Ti", "4e", 0, 0.328, 0.25], ["Cl", "8f", 0.149, 0.1673, 0.1291], ["Cl", "8f", 0.181, 0.1564, 0.6315], ["Cl", "8f", 0.1806, 0.4907, 0.1317]], "relaxed_in": "r²SCAN+U+rVV10 (U = 1.4 eV on Ti)", "starting_structure": "a measured one from the Crystallography Open Database"}, "ground_state": {"method": "r²SCAN+U+rVV10", "program": "dft", "energy_above_hull_meV_per_atom": 0, "band_gap_eV": 1.68, "magnetic_order": "antiferromagnetic", "kind_of_order_is_decided_in_this_method": false}, "notes_on_the_results": {"notes": ["With 2% less and more volume (steps of 0.02 in ln V), and the shape and atoms relaxed, in the same magnetic order, the pressure changes by +0.37 and −0.31 GPa, which is a bulk modulus of 17.0 GPa. Each 1% of volume changes a by 0.21%, b by 0.21% and c by 0.58%, and the angles too.", "The r²SCAN+U+rVV10 gap changes by −29 meV when squeezed and by +29 meV when stretched, so dE/d ln V is 1.46 eV and dE/dP is −85.9 meV per GPa.", "The least direct gap changes by −17 meV when squeezed and by +15 meV when stretched, so its dE/d ln V is 0.79 eV and its dE/dP is −46.6 meV per GPa.", "The integral of the spin density's size, which is 0.27 μB per atom, changes by −0.17% when squeezed and by +0.15% when stretched, so d ln m/d ln V is 0.08.", "A slope of under 1 eV in the volume is within the method's error, so even its sign is unsure.", "The remaining notes are on the crystal's structure and ground state.", "The crystal's relaxation began in space group P-31c with 16 atoms in the primitive cell, and didn't keep that symmetry.", "The magnetic order is undecided, since the lowest states are too close to rank with confidence."]}, "run_times": {"this_property": ["r²SCAN+U+rVV10 relaxation in a fixed cell, 9 runs (32 atoms, 54 k-points, spin-polarised): from 43 s (1 step) to 3.1 min (6 steps) on 16 vCPUs (Intel Xeon), summing to 19 min.", "r²SCAN+U+rVV10 single point with band energies, 3 runs (32 atoms, 54 k-points, bands at 24 k-points, spin-polarised): 50 to 68 s each on 16 vCPUs (Intel Xeon), summing to 2.8 min.", "Together these used 5.7 vCPU-hours."]}}